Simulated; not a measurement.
{"reaction": "[Ti(H₂O)₆]³⁺ + C₂O₄²⁻ ⇌ [Ti(C₂O₄)(H₂O)₄]⁺ + 2 H₂O", "what": "Binding of C₂O₄²⁻, to give Ti(III) with 1 × oxalate, at a net charge of +1", "ligand": {"name": "oxalate", "as_a_neutral_molecule": "C₂H₂O₄", "SMILES_without_its_movable_protons,_and_with_its_donors_numbered": "[O-:1]C(=[O:2])C([O-:3])=[O:4]"}, "about": "An equilibrium in water at 25 °C and infinite dilution, of the sort that decides what wet etches, cleans and polishes dissolve and keep in solution. A complex here has one central atom, and is given in its lowest form found, with whatever number of bound waters that has. Ions and ligands are crossed to fill series, so many of these species would really precipitate, polymerise or react further, or form too slowly to be seen, and none of that is considered.", "series": ["Binding of C₂O₄²⁻, to give M(III) with 1 × oxalate, at a net charge of +1", "Binding of L, with a charge of −2, to give Ti(III) with 1 × L, at a net charge of +1", "Binding of C₂O₄²⁻, to give Ti(III) with n × oxalate, at a net charge of +3 − 2n"], "method": {"solvent": "There are two models of the water, both inside a continuum. The fuller one gives each solute 12 explicit outer waters, beyond any that are bound to its centre. The other has no outer waters. The continuum has no hydrogen bonds, and hydrates small or highly charged ions too weakly, so without outer waters a reaction that neutralises charge is often too favourable by many powers of ten.", "structures": "The learned potential OrbMol-v2, with a cheap continuum and corrections from DFT, searched the number of bound waters, the donors, the protons' places, the shape and the conformation. The lowest forms were then relaxed in B3LYP-D4 by PySCF, in C-PCM water with SMD's radii, with def2-SVP on H to F, def2-TZVP on heavier atoms (less the main groups' f functions), and diffuse functions on N, chalcogens and halogens. They were ranked by their free energy in ωB97M-V, the main method, less 8 kJ/mol for each bound water, which is our estimate of its gain from outer waters. The lowest was given outer waters, as were any close second and any likely form with one or two more bound waters, which may last only among outer ones. The lowest of those was then taken, by that method and the potential's vibrations, or by DFT's own where those were in doubt. It's used in every method. The model with no outer waters uses the form from which that cluster was begun, which needn't be its own lowest. Except under its clusters, a species is described below as it is with no outer waters.", "outer_waters": "The learned potential searched about 250 arrangements of the outer waters on that form, and B3LYP-D4 relaxed the whole of the likeliest cluster in which the solute keeps its protons and ligands. Its vibrations are from one-sided differences of DFT's forces, less the potential's estimate of their anharmonic error. A solute X has the chemical potential of X(H₂O)₁₂, less that of (H₂O)₁₂ at a twelfth of the liquid's concentration. One minimum so stands for the liquid's many arrangements. Bound waters may come off as it relaxes, which leaves more than 12 outer ones, and those further ones are subtracted at water's own chemical potential. The solute's conformation isn't searched again among the waters, so it may keep an inner hydrogen bond that they would really open. A free ligand, or an ion with only water's ligands, usually has the mean of two or three independent searches. Any CCSD(T) value with outer waters is ωB97M-V's, plus what CCSD(T) changes in the reaction without them, in which each proton is for this counted as H₃O⁺ less H₂O. There is none if a species has another form among the waters.", "free_energies": "All methods share the terms for nuclear motion: a rigid rotor with B3LYP-D4's unscaled harmonic vibrations, from differences of its forces, with Grimme's free-rotor entropy for modes under about 100 cm⁻¹. Small imaginary wavenumbers, which waters' nearly free turns often give, count as real. The terms include the spin's multiplicity and the symmetry number, which for a complex and its clusters is that of its donors on the nearest ideal polyhedron, halved if it's chiral and its ligand isn't. A linear complex has the whole molecule's, if that is larger. Other forms, conformers and orbital degeneracy aren't counted. Solutes are at 1 mol/L, and water is the pure liquid.", "stand_ins": "So it searched again, with a closed-shell element standing in for the centre, for the outer waters of [Ti(H₂O)₆]³⁺, and for the outer waters of [Ti(C₂O₄)(H₂O)₄]⁺. DFT relaxed both results with the real element, and the second was taken if it was clearly lower or a new form.", "energies": "Final energies are single points by PySCF, in the def2-TZVPD basis with density fitting, in SMD's continuum of water at 25 °C, with SMD18's radii for Br and I and at least 2 Å for each metal. Elements past Kr have def2's scalar-relativistic core potentials, and there is no other relativity, no spin–orbit coupling and no counterpoise correction. The second continuum is C-PCM, with 1.2 times the van der Waals radii (1.32 Å for H, and at least 2.4 Å for metals) and no surface tensions. The values in a vacuum are on the same structures. There most ions with two or more negative charges don't bind their last electrons, which only the basis holds in. Open shells are unrestricted. Several fillings of the centre's open shell were tried where its levels lie close.", "water": "With outer waters, a water molecule's chemical potential is the step from (H₂O)₁₂ to (H₂O)₁₃, by the means of about 16 searches of each. Without them, it's that of one molecule in the continuum, at 55.34 mol/L.", "properties": "Charges, spins and Wiberg's bond orders are of ωB97M-V's orbitals in SMD, in intrinsic atomic orbitals that are built on the free atoms' Hartree–Fock orbitals. The frontier levels are that calculation's too, where the lowest empty one is often a diffuse state, and the dipole is about the centre of mass.", "tests": "Of 464 species that were searched again with twice the starts, 13 came out over 14 kJ/mol lower with outer waters, which is 2.5 powers of ten in a constant, and 13 as much higher. The largest fall was 25 kJ/mol. Of 925 searches of outer waters on ions that had several, 1 ended over 25 kJ/mol above their middle one, or the lower of two. Such a stray is left out, but wouldn't be noticed in a complex with a ligand, which nearly always has only one. In 189 reactions with no outer waters, ωB97M-V/def2-QZVPPD was 2.9 kJ/mol from the main method on average (4.2% of their free energies' mean size). In 189 reactions with no outer waters, ωB97M-V by Psi4 was 0.9 kJ/mol from the main method on average (1.3% of their free energies' mean size).", "runs": "The runs below include those on rival forms, whose warnings needn't apply to the forms that are used."}, "results": [{"model": "with 12 outer waters", "equation": "[Ti(H₂O)₆]³⁺ + C₂O₄²⁻ ⇌ [Ti(C₂O₄)(H₂O)₄]⁺ + 2 H₂O", "known_error": "Against 553 binding constants that were measured, or follow from measured constants, ωB97M-V's values with 12 outer waters were 2.5 powers of ten off on average (50% of their mean size), with a mean error of +1.8. The other methods' average misses were: PBE0-D3(BJ) 3.3, r²SCAN-D4 2.9, CCSD(T) 2.5 (on 131). Between like-charged cases that differ only in the ion or the ligand, the 2741 changes were off by 67% of their measured mean size, and 92% of the 1754 of a power of ten or more had the right sign. Within one oxidation state, the 2708 changes were off by 67% of their measured mean size, and 92% of the 1736 of a power of ten or more had the right sign. The check of ωB97M-V, whose marks were 2 powers of ten, 50% and 85%, was missed. For the 172 with a ligand that we class, like this one, as binding by two donors, the mean error was +2.3, with a standard deviation of 1.8. For the 22 with this case's charges, the mean error was +1.6, with a standard deviation of 1.7. For the 9 with this ligand, the mean error was +1.9, with a standard deviation of 1.5. Too few have this ion to give an error for those.", "scatter": "Independent searches of one solute's outer waters scatter by about 6 kJ/mol, which here is a standard deviation of about 1.4 in the value.", "log₁₀ K of binding": {"ωB97M-V": 9.6, "PBE0-D3(BJ)": 10.4, "r²SCAN-D4": 10.6}, "agreement": "The 3 methods agree in sign, and span 1.0, or 10% of ωB97M-V's value. They share the structures and the model of the water, whose errors aren't in that spread."}, {"model": "with no outer waters", "equation": "[Ti(H₂O)₆]³⁺ + C₂O₄²⁻ ⇌ [Ti(C₂O₄)(H₂O)₄]⁺ + 2 H₂O", "known_error": "Against 553 binding constants that were measured, or follow from measured constants, ωB97M-V's values with no outer waters were 9.3 powers of ten off on average (185% of their mean size), with a mean error of +9.3. The other methods' average misses were: PBE0-D3(BJ) 10.0, r²SCAN-D4 10.1, LC-ωPBE-D3(BJ) 10.4, CCSD(T) 9.1 (on 188). Between like-charged cases that differ only in the ion or the ligand, the 2741 changes were off by 121% of their measured mean size, and 93% of the 1754 of a power of ten or more had the right sign. Within one oxidation state, the 2708 changes were off by 120% of their measured mean size, and 93% of the 1736 of a power of ten or more had the right sign. The check of ωB97M-V, whose marks were 2 powers of ten, 50% and 85%, was missed. For the 172 with a ligand that we class, like this one, as binding by two donors, the mean error was +9.8, with a standard deviation of 4.6. For the 22 with this case's charges, the mean error was +14.4, with a standard deviation of 6.3. For the 9 with this ligand, the mean error was +8.8, with a standard deviation of 1.9. Too few have this ion to give an error for those.", "log₁₀ K of binding": {"ωB97M-V": 23.9, "PBE0-D3(BJ)": 24.3, "r²SCAN-D4": 25.2, "LC-ωPBE-D3(BJ)": 23.9}, "agreement": "The 4 methods agree in sign, and span 1.3, or 5% of ωB97M-V's value. They share the structures and the model of the water, whose errors aren't in that spread.", "in_another_continuum": {"ωB97M-V in C-PCM": 35.4}}], "free_energy's_parts_kJ_per_mol": {"ωB97M-V energy in a vacuum": -2360.9, "ωB97M-V SMD solvation": 2235.2, "B3LYP-D4 nuclear motion, with spin and symmetry": -10.5, "total with no outer waters": -136.2, "ωB97M-V change to the model with outer waters": 81.3, "total with 12 outer waters": -54.9}, "species": [{"species": "[Ti(H₂O)₆]³⁺", "spin": "doublet", "spins_tried": ["doublet"], "ωB97M-V_⟨S²⟩": 0.751, "coordination_number": 6, "shape": "octahedral", "bonds_to_the_centre": [{"donor": "H₂O", "B3LYP-D4_lengths_Å": [2.049, 2.05, 2.05, 2.051, 2.058, 2.061], "ωB97M-V_bond_orders": [0.42, 0.42, 0.42, 0.42, 0.42, 0.42]}], "ωB97M-V_charges_e": {"Ti": 1.53, "H₂O, on average": 0.25}, "ωB97M-V_spin_on_the_centre": 0.99, "most_positive_proton": {"on": "O", "ωB97M-V_charge_e": 0.458, "B3LYP-D4_bond_length_Å": 0.973}, "ωB97M-V_levels_eV": {"highest filled": -10.042, "lowest empty": -0.329}, "ωB97M-V_dipole_D": 1.3, "ωB97M-V_SMD_solvation_energy_kJ_per_mol": -1933.4, "B3LYP-D4_zero_point_energy_kJ_per_mol": 383.9, "symmetry_number": 24, "searched": {"relaxations by the learned potential": 396, "constitutions ranked by DFT": 10, "forms that DFT began to relax": 12}, "other_forms": [{"form": "[Ti(H₂O)₇]³⁺", "spin": "doublet", "shape": "capped trigonal prismatic", "donors": {"H₂O": 7}, "free_energy_above_it_with_no_outer_waters_kJ_per_mol": {"ωB97M-V": 19.2, "PBE0-D3(BJ)": 24.2, "r²SCAN-D4": 16.5, "LC-ωPBE-D3(BJ)": 26.6}}], "forms_compared_with_outer_waters": {"about": "Each is from its own search, and as DFT left it. Their free energies are by ωB97M-V and the learned potential's vibrations, and are unsure by about 10 kJ/mol. ", "forms": [{"form": "[Ti(H₂O)₆]³⁺", "spin": "doublet", "shape": "octahedral", "donors": {"H₂O": 6}, "free_energy_kJ_per_mol": 0}, {"form": "[Ti(H₂O)₇]³⁺", "spin": "doublet", "shape": "capped trigonal prismatic", "donors": {"H₂O": 7}, "free_energy_kJ_per_mol": 13}]}, "its_clusters_with_outer_waters": [{"hydrogen_bonds_given_to_the_outer_waters": 11, "hydrogen_bonds_taken_from_them": 0, "ωB97M-V_charge_on_them_e": 0.97, "B3LYP-D4_bonds_to_the_centre_Å": {"H₂O": [2.027, 2.053, 2.065, 2.067, 2.072, 2.082]}, "ωB97M-V_chemical_potential_less_that_with_no_outer_waters_kJ_per_mol": -77.7}, {"hydrogen_bonds_given_to_the_outer_waters": 12, "hydrogen_bonds_taken_from_them": 2, "ωB97M-V_charge_on_them_e": 0.96, "B3LYP-D4_bonds_to_the_centre_Å": {"H₂O": [2.046, 2.059, 2.069, 2.07, 2.08, 2.103]}, "ωB97M-V_chemical_potential_less_that_with_no_outer_waters_kJ_per_mol": -73.4}]}, {"species": "C₂O₄²⁻", "spin": "singlet", "ωB97M-V_most_negative_donor's_charge_e": -0.78, "ωB97M-V_levels_eV": {"highest filled": -8.676, "lowest empty": 1.176}, "ωB97M-V_dipole_D": 0.0, "ωB97M-V_SMD_solvation_energy_kJ_per_mol": -932.7, "B3LYP-D4_zero_point_energy_kJ_per_mol": 61.3, "symmetry_number": 4, "searched": {"relaxations by the learned potential": 176, "constitutions ranked by DFT": 1, "forms that DFT began to relax": 2}, "its_clusters_with_outer_waters": [{"hydrogen_bonds_given_to_the_outer_waters": 0, "hydrogen_bonds_taken_from_them": 8, "ωB97M-V_charge_on_them_e": -0.58, "ωB97M-V_chemical_potential_less_that_with_no_outer_waters_kJ_per_mol": -24.8}, {"hydrogen_bonds_given_to_the_outer_waters": 0, "hydrogen_bonds_taken_from_them": 8, "ωB97M-V_charge_on_them_e": -0.53, "ωB97M-V_chemical_potential_less_that_with_no_outer_waters_kJ_per_mol": -19.6}, {"hydrogen_bonds_given_to_the_outer_waters": 0, "hydrogen_bonds_taken_from_them": 8, "ωB97M-V_charge_on_them_e": -0.59, "ωB97M-V_chemical_potential_less_that_with_no_outer_waters_kJ_per_mol": -25.5}]}, {"species": "[Ti(C₂O₄)(H₂O)₄]⁺", "spin": "doublet", "spins_tried": ["doublet"], "ωB97M-V_⟨S²⟩": 0.752, "coordination_number": 6, "shape": "octahedral", "opposite_each_other": ["H₂O and H₂O", "H₂O and carboxyl O of C₂O₄", "H₂O and carboxyl O of C₂O₄"], "bonds_to_the_centre": [{"donor": "carboxyl O of C₂O₄", "B3LYP-D4_lengths_Å": [1.983, 2.028], "ωB97M-V_bond_orders": [0.56, 0.49]}, {"donor": "H₂O", "B3LYP-D4_lengths_Å": [2.075, 2.076, 2.092, 2.105], "ωB97M-V_bond_orders": [0.39, 0.39, 0.36, 0.35]}], "ωB97M-V_charges_e": {"Ti": 1.46, "C₂O₄": -1.33, "H₂O, on average": 0.22}, "ωB97M-V_spin_on_the_centre": 0.98, "most_positive_proton": {"on": "O", "ωB97M-V_charge_e": 0.449, "B3LYP-D4_bond_length_Å": 0.972}, "ωB97M-V_levels_eV": {"highest filled": -8.997, "lowest empty": 0.182}, "ωB97M-V_dipole_D": 28.52, "ωB97M-V_SMD_solvation_energy_kJ_per_mol": -569.3, "B3LYP-D4_zero_point_energy_kJ_per_mol": 325.5, "symmetry_number": 2, "searched": {"relaxations by the learned potential": 220, "constitutions ranked by DFT": 24, "forms that DFT began to relax": 9}, "other_forms": [{"form": "[Ti(C₂O₄)(H₂O)₅]⁺", "spin": "doublet", "shape": "pentagonal bipyramidal", "donors": {"carboxyl O of C₂O₄": 2, "H₂O": 5}, "free_energy_above_it_with_no_outer_waters_kJ_per_mol": {"ωB97M-V": 10.6, "PBE0-D3(BJ)": 16.2, "r²SCAN-D4": 10.1, "LC-ωPBE-D3(BJ)": 16.9}}, {"form": "[Ti(C₂HO₄)(OH)(H₂O)₄]⁺", "spin": "doublet", "shape": "octahedral", "donors": {"carboxyl O of C₂HO₄": 1, "H₂O": 4, "OH": 1}, "the_ligands'_movable_protons_are_on": {"carboxyl O": 1}, "free_energy_above_it_with_no_outer_waters_kJ_per_mol": {"ωB97M-V": 29.2, "PBE0-D3(BJ)": 29.1, "r²SCAN-D4": 26.4, "LC-ωPBE-D3(BJ)": 32.3}}], "B3LYP-D4_harmonic_wavenumbers_cm⁻¹": "50 52 57 74 92 121 132 154 166 172 185 188 206 207 210 225 233 268 275 333 341 369 408 423 429 487 550 559 579 586 591 601 780 845 901 1256 1381 1571 1576 1580 1584 1704 1734 3731 3732 3733 3736 3810 3812 3813 3814", "B3LYP-D4_atoms_Å": "Ti 0.000 0.000 0.000; O -1.866 -0.625 0.243; C -2.259 -1.067 1.399; O -3.377 -1.472 1.673; C -1.105 -1.028 2.454; O -0.014 -0.561 1.949; O -1.277 -1.409 3.605; O -0.384 2.000 0.398; O 2.021 0.572 0.132; O -0.314 0.474 -2.013; O 0.759 -1.809 -0.678; H 1.516 -2.262 -0.269; H 2.739 -0.077 0.222; H -0.373 -0.190 -2.720; H -0.740 2.626 -0.254; H 2.298 1.378 0.601; H -0.809 1.257 -2.307; H 0.083 2.516 1.077; H 0.700 -2.111 -1.599", "forms_compared_with_outer_waters": {"about": "Each is from its own search, and as DFT left it. Their free energies are by ωB97M-V and the learned potential's vibrations, and are unsure by about 10 kJ/mol. ", "forms": [{"form": "[Ti(C₂O₄)(H₂O)₄]⁺", "spin": "doublet", "shape": "octahedral", "donors": {"carboxyl O of C₂O₄": 2, "H₂O": 4}, "free_energy_kJ_per_mol": 0}, {"form": "[Ti(C₂O₄)(H₂O)₅]⁺", "spin": "doublet", "shape": "capped octahedral", "donors": {"carboxyl O of C₂O₄": 2, "H₂O": 5}, "free_energy_kJ_per_mol": 15}]}, "its_clusters_with_outer_waters": [{"hydrogen_bonds_given_to_the_outer_waters": 8, "hydrogen_bonds_taken_from_them": 4, "ωB97M-V_charge_on_them_e": 0.48, "B3LYP-D4_bonds_to_the_centre_Å": {"carboxyl O of C₂O₄": [1.99, 2.106], "H₂O": [2.06, 2.062, 2.075, 2.081]}, "ωB97M-V_chemical_potential_less_that_with_no_outer_waters_kJ_per_mol": -35.7}], "the_first_cluster's_B3LYP-D4_atoms_Å": "Ti 0.000 0.000 0.000; O -1.822 -0.389 0.700; C -2.007 -0.712 1.942; O -3.082 -0.961 2.468; C -0.669 -0.760 2.746; O 0.345 -0.428 2.033; O -0.659 -1.095 3.931; O -0.139 2.035 0.381; O 2.028 0.293 -0.209; O -0.513 0.426 -1.971; O 0.344 -1.938 -0.614; H 0.773 -2.654 -0.050; H 2.692 -0.461 -0.094; H -0.125 -0.179 -2.649; H -0.002 2.632 -0.395; H 2.484 1.118 0.116; H -0.357 1.368 -2.245; H 0.369 2.359 1.174; H 0.606 -2.056 -1.555; O 5.403 -0.349 -1.896; H 5.950 0.409 -1.642; H 5.036 -0.694 -1.053; O 2.926 0.383 -2.895; H 3.856 0.135 -2.671; H 2.497 0.424 -2.015; O 1.669 -2.051 5.163; H 0.853 -1.646 4.789; H 2.020 -1.388 5.776; O 2.625 -1.926 2.563; H 1.896 -1.301 2.355; H 2.515 -2.071 3.530; O 2.559 3.091 -3.230; H 3.224 3.550 -2.694; H 2.791 2.131 -3.162; O 0.939 -1.491 -3.250; H 1.767 -0.959 -3.318; H 0.828 -1.950 -4.097; O 3.389 -3.883 -1.229; H 4.144 -4.475 -1.368; H 2.971 -3.788 -2.100; O 3.872 -1.523 0.132; H 3.708 -2.359 -0.363; H 3.701 -1.736 1.074; O 0.099 3.041 -2.119; H 1.003 3.143 -2.524; H -0.459 3.729 -2.512; O 1.493 -3.799 0.849; H 1.944 -3.248 1.533; H 2.199 -4.030 0.209; O 1.337 2.369 2.587; H 1.214 1.415 2.738; H 2.180 2.431 2.089; O 3.364 2.445 0.661; H 3.319 3.212 0.067; H 4.311 2.270 0.783"}], "run_times": ["a search by a learned potential (OrbMol-v2, with a cheap continuum), with single points by B3LYP-D4 in C-PCM water in PySCF, 4 runs (3 to 22 atoms): 18 to 247 s each on 8 vCPUs (AMD EPYC).", "relaxation of the likeliest forms by B3LYP-D4 in C-PCM water, in PySCF, 2 runs (22 atoms): 957 to 1,148 s each on 8 vCPUs (AMD EPYC, Intel Xeon).", "a search by a learned potential (OrbMol-v2, with a cheap continuum), with single points and forces by B3LYP-D4 in C-PCM water in PySCF (22 atoms): 231 s on 8 vCPUs (AMD EPYC).", "relaxation of the likeliest forms by B3LYP-D4 in C-PCM water, in PySCF, 2 runs (3 to 6 atoms): 17 to 27 s each on 4 vCPUs (AMD EPYC).", "vibrations by B3LYP-D4 in C-PCM water, in PySCF, 2 runs (3 to 6 atoms): 5 to 36 s each on 4 vCPUs (AMD EPYC).", "def2-TZVPD single points in PySCF, in four functionals in SMD water, and in ωB97M-V also in C-PCM and a vacuum, 10 runs (3 to 22 atoms): 11 to 972 s each on 4 vCPUs (AMD EPYC, Intel Xeon).", "vibrations by B3LYP-D4 in C-PCM water, in PySCF, 5 runs (19 to 22 atoms): 413 to 1,016 s each on 16 vCPUs (AMD EPYC, Intel Xeon).", "a search of outer waters by a learned potential (OrbMol-v2, with a cheap continuum), 9 runs (42 to 58 atoms): 415 to 1,541 s each on 32 vCPUs (AMD EPYC, Intel Xeon).", "relaxation with outer waters by B3LYP-D4 in C-PCM water, in PySCF, 11 runs (42 to 58 atoms): 591 to 2,531 s each on 16 vCPUs (AMD EPYC, Intel Xeon).", "a search of outer waters by a learned potential (OrbMol-v2, with a cheap continuum), with a closed-shell stand-in for the centre, 6 runs (55 to 58 atoms): 1,305 to 1,919 s each on 32 vCPUs (AMD EPYC, Intel Xeon).", "def2-TZVPD single points in PySCF, in three functionals in SMD water, 5 runs (42 to 55 atoms): 539 to 2,302 s each on 16 vCPUs (AMD EPYC, Intel Xeon).", "def2-TZVPD single points in PySCF, in three functionals in SMD water, 4 runs (55 to 58 atoms): 938 to 1,764 s each on 32 vCPUs (AMD EPYC, Intel Xeon).", "vibrations with outer waters by B3LYP-D4 in C-PCM water, in PySCF, 13 runs (42 to 55 atoms): 1,340 to 4,145 s each on 32 vCPUs (AMD EPYC, Intel Xeon).", "a search by a learned potential (OrbMol-v2, with a cheap continuum), with single points and forces by B3LYP-D4 in C-PCM water in PySCF (25 atoms): 719 s on 16 vCPUs (Intel Xeon).", "relaxation of the likeliest forms by B3LYP-D4 in C-PCM water, in PySCF (22 atoms): 1,781 s on 16 vCPUs (Intel Xeon).", "relaxation with outer waters by B3LYP-D4 in C-PCM water, in PySCF, 4 runs (55 to 58 atoms): 1,259 to 2,287 s each on 32 vCPUs (AMD EPYC)."]}